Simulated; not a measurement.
{"formula": "RhTeI", "space_group": "C2/m", "property": "electric field gradients and quadrupole couplings", "method": {"name": "r²SCAN+rVV10", "program": "dft", "known_error": "In our tests on 74 crystals, 83 quadrupole couplings of various elements lay typically 10% from the measured ones, and within 25% four times in five, though small ones can be far off."}, "notes": ["The gradients are for atoms at rest. Vzz is the tensor's principal value of largest size. A coupling is the size of eQVzz/h, for the isotope's tabulated quadrupole moment Q (Stone, IAEA, INDC(NDS)-0833, 2021).", "Spin–orbit coupling is left out, which can move the gradients at and beside Te and I. In our tests it moved some heavy elements' by next to nothing, and Bi's in Bi₂Se₃ by over half.", "The remaining notes are on the crystal's structure and ground state.", "With spin–orbit coupling a gap in r²SCAN+rVV10 is usually too narrow, so it needn't be nearer the real one than the gap without."], "caution": "Some of these results are doubtful; see the notes after them.", "structure": {"cell": {"a": 14.198, "b": 3.867, "c": 6.964, "beta": 118.83}, "sites": [["Rh", "4i", 0.2505, 0, 0.2439], ["Te", "4i", 0.3549, 0, 0.0244], ["I", "4i", 0.1252, 0, 0.4522]], "relaxed_in": "r²SCAN+rVV10", "starting_structure": "a calculated one, made by putting other elements into a structure from the Materials Project or the Crystallography Open Database and relaxing it with the learned potential PET-OMat"}, "values": {"sites": {"Rh": {"Vzz_1e21_V_per_m2": -2.22, "asymmetry": 0.43}, "Te": {"Vzz_1e21_V_per_m2": -11.8, "asymmetry": 0.83}, "I": {"Vzz_1e21_V_per_m2": 14.5, "asymmetry": 0.13, "Vzz_axis": "at 52° to its shortest bond (to Rh)", "isotope": "127I", "quadrupole_coupling_size_MHz": 241, "highest_NQR_line_MHz": 71.9}}}, "ground_state": {"method": "r²SCAN+rVV10", "program": "dft", "energy_above_hull_meV_per_atom": 8, "magnetic_order": "none"}, "notes_on_the_results": {"notes": ["By Löwdin's projections, I's p orbital along the axis of Vzz holds 1.67 electrons, and the two across it 1.75 each on average. These counts move charge from anions to cations, so they compare only between sites with like neighbours, and to about 0.03 electron. In our tests an imbalance of under 0.2 electron followed the gradient poorly.", "Where the asymmetry is near 1, Vzz's sign and axis say little.", "The remaining notes are on the crystal's structure and ground state.", "The crystal lies 8 meV per atom above another structure of this formula, one from our own calculations in space group F-43m.", "In our tests on compounds of Rh, Ir, Pd, Pt or Au with oxygen or a halogen, so narrow a gap in r²SCAN+rVV10 was typically 45 to 65% narrower than HSE06's, which may itself be too wide."]}, "run_times": {"this_property": ["r²SCAN+rVV10 single point with electric field gradients (6 atoms, 240 k-points): 25 s on 4 vCPUs (Intel Xeon).", "r²SCAN+rVV10 single point (6 atoms, 240 k-points): 31 s on 4 vCPUs (Intel Xeon).", "Together these used 3.7 vCPU-minutes."]}}